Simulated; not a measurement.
{"formula": "Sr2Ca3As3", "space_group": "P6_3/mcm", "property": "magnetic moments under pressure", "method": {"name": "r²SCAN+rVV10, from cells of slightly less and more volume with the shape and atoms relaxed, at 0 K", "program": "dft", "known_error": "In our tests of r²SCAN on three strongly magnetic metals, the net moment's fall with pressure was within 12% of the measured one in two of them, but three times too small in YFe₂, and in 29 crystals whose d ln m/d ln V was 1 or more, another meta-GGA found no magnetic order in half, and typically differed by a factor of two in the rest."}, "caution": "Some of these results are doubtful; see the notes after them.", "structure": {"cell": {"a": 8.618, "c": 7.13}, "sites": [["Sr", "4d", "1/3", "2/3", 0], ["Ca", "6g", 0.2522, 0, 0.25], ["As", "6g", 0.6139, 0, 0.25]], "relaxed_in": "r²SCAN+rVV10", "starting_structure": "a calculated one from the Alexandria database"}, "values": {"log_moment_slope_with_log_volume": -0.25, "hydrostatic_bulk_modulus_GPa": 37.0}, "ground_state": {"method": "r²SCAN+rVV10", "program": "dft", "energy_above_hull_meV_per_atom": 18, "magnetic_order": "ferromagnetic", "kind_of_order_is_decided_in_this_method": false}, "notes_on_the_results": {"notes": ["With 2% less and more volume (steps of 0.02 in ln V), and the shape and atoms relaxed, in the same magnetic order, the pressure changes by +0.77 and −0.71 GPa, which is a bulk modulus of 37.0 GPa. Each 1% of volume changes a by 0.15% and c by 0.71%.", "The integral of the spin density's size, which is 0.12 μB per atom, changes by +0.45% when squeezed and by −0.54% when stretched, so d ln m/d ln V is −0.25. The net moment changes by +0.007 and −0.008 μB per formula unit.", "Its elastic constants didn't settle whether the structure is mechanically stable, and these results are for it with its symmetry kept.", "The remaining notes are on the crystal's structure and ground state.", "The magnetic order is undecided, since a rougher run with opposed spins, which are slight within the atomic spheres, ended near or below parallel spins and wasn't followed up. DFT often gives a metal weak moments that the real one lacks, so this one's may not be real."]}, "run_times": {"this_property": ["r²SCAN+rVV10 relaxation in a fixed cell, 5 runs (16 atoms, 252 k-points, spin-polarised): from 26 s to 48 s (both of those: 3 steps) on 16 vCPUs, summing to 3.0 min."]}}